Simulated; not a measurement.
{"formula": "TlH2PO4", "space_group": "P2_1/c", "property": "lattice thermal conductivity", "of": {"temperature_K": 300}, "method": {"name": "harmonic phonons by finite displacements in r²SCAN", "program": "Our DFT code for the forces and phonopy 4.13 for the interpolation, with our own scripts for the force constants and sums", "known_error": "In our tests of r²SCAN, 11 of 136 crystals with a measured structure had an imaginary mode, and in 7 crystals whose lowest mode was at 20i to 73i cm⁻¹, VASP's lay within 9 cm⁻¹ of it."}, "notes": ["The vibrations are calculated without spin–orbit coupling, which can shift them with such heavy atoms.", "The remaining notes are on the crystal's structure and ground state.", "The gap in r²SCAN is typically 20 to 30% too narrow, by our tests.", "With spin–orbit coupling a gap in r²SCAN is usually too narrow, so it needn't be nearer the real one than the gap without."], "caution": "Some of these results are doubtful; see the notes after them.", "values": {"conductivity_W_per_m_K": null}, "structure": {"cell": {"a": 6.49, "b": 4.51, "c": 14.058, "beta": 92.95}, "sites": [["Tl", "4e", 0.231, 0.0166, 0.3712], ["H", "2a", 0, 0, 0], ["H", "2b", 0.5, 0, 0], ["H", "4e", 0.2634, 0.5264, 0.1827], ["P", "4e", 0.2642, 0.5155, 0.6207], ["O", "4e", 0.1182, 0.6589, 0.5438], ["O", "4e", 0.162, 0.2275, 0.1761], ["O", "4e", 0.3341, 0.7287, 0.192], ["O", "4e", 0.4599, 0.102, 0.0755]], "relaxed_in": "r²SCAN", "starting_structure": "a calculated one from the Materials Project"}, "ground_state": {"method": "r²SCAN", "program": "our DFT code", "energy_above_hull_meV_per_atom": 6, "magnetic_order": "none"}, "notes_on_the_results": {"notes": ["No conductivity was calculated, since the Boltzmann equation needs every phonon to be real.", "There are imaginary modes at 8 of the 8 wavevectors that were calculated. The lowest calculated mode is 734i cm⁻¹ at Γ. It has 73% of its kinetic energy on H and 18% on P. H moves furthest. So the crystal would distort at 0 K, unless zero-point motion prevents it. Heat can make such a structure stable, which harmonic phonons can't show.", "The remaining notes are on the crystal's structure and ground state.", "The crystal lies 6 meV per atom above another structure of this formula, a measured one (COD 2103432) in space group P-1."]}, "run_times": {"this_property": ["Our DFT code, r²SCAN single point (32 atoms, 32 k-points): 22 s on 4 vCPUs (AMD EPYC).", "Our DFT code, r²SCAN single point, 227 runs: from 8 s (32 atoms, 32 k-points) to 27 s (64 atoms, 16 k-points) on 16 vCPUs, summing to 59 min.", "Our DFT code, r²SCAN DFPT permittivity and Born charges with their ground state (32 atoms, 24 k-points, further k-points of its own for the field's response): 22 s on 16 vCPUs (AMD EPYC).", "phonopy, phonon spectrum and thermal properties from given force constants (32 atoms): 11 s on 4 vCPUs (AMD EPYC).", "phonopy, phonon density of states from given force constants (32 atoms): 4 s on 4 vCPUs (AMD EPYC).", "Together these used 16 vCPU-hours."]}}